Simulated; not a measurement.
{"formula": "La2NiGaO6", "space_group": "P2_1/c", "property": "refractive index and optical absorption", "method": {"name": "r²SCAN+U by independent particles, moved to HSE06's gap, without excitons, local fields, phonons or spin–orbit coupling", "program": "dft", "known_error": "We have no test on magnets, and in our tests on 54 other crystals with direct gaps over 1.2 eV, it missed the refractive index measured below the gap by 3% on average."}, "notes": ["HSE06 can hold up moments and open a false gap in a compound that is really a metal, as many with one d electron or a mixed valence are.", "The onsets share the error of HSE06's gap. In our tests on 44 magnetic insulators of 3d metals, HSE06 missed the measured gap, mostly an edge of absorption, by 0.7 eV on average, and was usually too wide.", "Coordinates of k are in the reciprocal axes of the conventional cell.", "The remaining notes are on the crystal's structure and ground state.", "In our tests on oxides, the gap in r²SCAN with a U missed measured ones by 0.5 eV on average, and was about as often too wide as too narrow.", "r²SCAN+U can choose the wrong magnetic order, or give one to a crystal that really has none."], "caution": "Some of these results are doubtful; see the notes after them.", "structure": {"cell": {"a": 5.463, "b": 5.41, "c": 9.51, "beta": 123.74}, "sites": [["La", "4e", 0.2416, 0.0173, 0.7476], ["Ni", "2a", 0, 0, 0], ["Ga", "2d", 0.5, 0, 0.5], ["O", "4e", 0.1869, 0.2346, 0.4629], ["O", "4e", 0.225, 0.7259, 0.4619], ["O", "4e", 0.3274, 0.0046, 0.2606]], "relaxed_in": "r²SCAN+U (U = 2.4 eV on Ni)", "starting_structure": "a calculated one from the Alexandria database"}, "values": {"refractive_index_at_long_wavelengths": 2.42, "electronic_permittivity": 5.85, "refractive_index_at_589_nm": 3.03, "refractive_index_at_589_nm_by_polarisation": {"at 59° from a": 2.87, "along b": 2.91, "at 25° from c": 3.29}, "birefringence_at_long_wavelengths": 0.289, "birefringence_at_589_nm": 0.422, "abbe_number": null, "onset_of_direct_absorption_at_1_per_μm_eV": 2.15, "onset_above_band_gap_eV": 0.6, "onset_of_direct_absorption_at_10_per_μm_eV": 2.21, "direct_absorption_at_589_nm_per_μm": 0, "efficiency_of_an_ideal_solar_cell_0.5_μm_thick_by_direct_absorption_percent": 13.1}, "ground_state": {"method": "r²SCAN+U", "program": "dft", "energy_above_hull_meV_per_atom": 27, "magnetic_order": "ferromagnetic"}, "notes_on_the_results": {"notes": ["Every transition is moved up by 1.34 eV, which makes the least direct gap 2.15 eV, as in HSE06. The band gap in HSE06 is 1.55 eV, and without phonons nothing is absorbed between the two.", "The transition across r²SCAN+U's least direct gap, at a point near k = (0, 0.38, 0), is weak: its Kane energy 2|p|²/m is 0.34 eV, as a mean over polarisations. The first transition at that point whose mean Kane energy is 1 eV or more lies 2.97 eV higher. But absorption is strong just above that gap, so the transition across the least direct gap doesn't describe the edge.", "The polarisations' onsets lie close together: their spread, from where one reaches 1 per μm to where all do, is 0.08 eV.", "Up to 9 eV, the mean ε₂, smoothed by 0.1 eV, has peaks of 5.1 at 2.4 eV, 5.0 at 3.2 eV and 3.1 at 5.2 eV.", "The mean index doesn't rise from 656 nm to 486, where it is 2.73 and 2.18, so it has no Abbe number.", "Sunlight (AM1.5G) offers 27.2 mA/cm² above the band gap of 1.55 eV, of which a film 500 nm thick on a mirror, with no reflection at its front, absorbs 11.5 by direct transitions. With only the radiative loss of a perfect absorber with that gap, a film's efficiency would be 13.1%. With so indirect a gap a real film also absorbs with a phonon's help, as silicon does, and could be far more efficient. That is as uncertain as the absorption near the edge.", "The shift exceeds the gap that it corrects, so the strength of the absorption near the edge is uncertain. Where that absorption is strong, the index is uncertain too, even at long wavelengths. In a magnet one shift for all transitions is crude, and those within an ion's own shell, which colour many such crystals, are missing. r²SCAN+U misplaces the f levels of La, so the transitions from or to them are unreliable.", "The remaining notes are on the crystal's structure and ground state.", "The gap depends on the magnetic order: on the k-points of the final runs in r²SCAN+U, an order with opposed spins at +10.4 meV per Ni has a gap about 0.4 eV wider than the given order's."]}, "run_times": {"this_property": ["HSE06 single point with band energies (20 atoms, 32 k-points, bands at 4 k-points, spin-polarised): 62 s on 16 vCPUs (AMD EPYC).", "r²SCAN+U single point with independent-particle optics (20 atoms, 192 k-points, 96-point k-mesh for the optics, 202 bands, k·p interpolation between the k-points, spin-polarised): 90 s on 16 vCPUs (AMD EPYC).", "r²SCAN+U single point with independent-particle optics (20 atoms, 192 k-points, 1 k-point for the optics, 84 empty bands, spin-polarised): 75 s on 16 vCPUs (AMD EPYC).", "Together these used 61 vCPU-minutes."]}}